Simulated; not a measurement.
{"formula": "IrTeSe2", "space_group": "P1", "property": "plasma frequency and Fermi velocity", "method": {"name": "r²SCAN", "program": "The DFT code and BoltzTraP2 26.3.1", "known_error": "In our tests on 28 metals, its plasma frequencies missed the measured ones by 13% in the median and were mostly too high, most of all in the magnets Fe and FeSn, at 1.7 and 2.6 times the measured."}, "notes": ["BoltzTraP2 interpolated the bands from 1522 irreducible k-points. The sums over the Fermi surface are at 300 K, without spin–orbit coupling. The plasma frequency is Drude's, unscreened. All electrons are taken to have one mean free path λ, which isn't calculated. Correlations that make electrons heavier are left out."], "caution": "Some of these results are doubtful; see the notes after them.", "values": {"plasma_frequency_eV": 0.38, "rms_fermi_velocity_1e5_m_per_s": 2.19, "resistivity_times_mean_free_path_1e-16_ohm_m2": 810, "lowest_plasma_frequency_eV": 0.18, "highest_plasma_frequency_eV": 0.5, "resistivity_times_mean_free_path_along_best_axis_1e-16_ohm_m2": 514, "resistivity_times_mean_free_path_along_worst_axis_1e-16_ohm_m2": null}, "structure": {"cell": {"a": 5.196, "b": 6.092, "c": 6.864, "alpha": 64.72, "beta": 88.47, "gamma": 88.09}, "sites": [["Ir", "1a", 0, 0, 0], ["Ir", "1a", 0.0022, 0.6928, 0.6147], ["Te", "1a", 0.2127, 0.3868, 0.9888], ["Te", "1a", 0.688, 0.9821, 0.3121], ["Se", "1a", 0.1871, 0.0553, 0.6345], ["Se", "1a", 0.2782, 0.7183, 0.3035], ["Se", "1a", 0.8033, 0.6464, 0.9736], ["Se", "1a", 0.8185, 0.3079, 0.6428]], "relaxed_in": "r²SCAN", "starting_structure": "a calculated one from the Alexandria database"}, "ground_state": {"method": "r²SCAN", "program": "dft", "energy_above_hull_meV_per_atom": 92, "magnetic_order": "none"}, "notes_on_the_results": {"notes": ["The plasma frequency is 0.50 eV at 16° from the normal to the ab plane, 0.39 at 25° from [1−10] and 0.18 at 13° from [110], with a root mean square of 0.38. On their own k-mesh, these sums have 0.029 states per eV and atom at the Fermi level.", "The resistivity times λ is 514 × 10⁻¹⁶ Ω m² at 17° from the normal to the ab plane, 718 at 24° from [1−10] and 2700 at 10° from [110], with a harmonic mean of 810. A product of over 999 isn't given as a value, since it is only rough, and the k-mesh's noise can make it far too low.", "A plasma frequency under 0.2 eV may be mostly the k-mesh's noise.", "In this method it has few carriers, whose number rests on a slight overlap of the bands, so these figures are only rough.", "The remaining notes are on the crystal's structure and ground state.", "The ground state's bands, in r²SCAN, touch or overlap only slightly, and that functional can close a real gap."]}, "run_times": {"this_property": ["r²SCAN single point with band energies, 5 runs (8 atoms, 240 k-points): from 16 s (bands at 197 k-points) to 42 s (bands at 1,522 k-points) on 16 vCPUs (AMD EPYC), summing to 2.1 min.", "BoltzTraP2, band interpolation and Boltzmann transport, 3 runs (8 atoms, 2 bands): from 2 s (197 irreducible k-points) to 8 s (1,522 irreducible k-points) on 4 vCPUs (Intel Xeon), summing to 12 s.", "Together these used 35 vCPU-minutes."]}}